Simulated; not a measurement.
{"material": "Al₀.₃₇₅Ga₀.₆₂₅N/Al₀.₅₆₂₅Ga₀.₄₃₇₅N on AlN(0001)", "family": "junctions of wurtzite nitrides and oxides", "design": {"substrate": "AlN", "face": "0001", "first": "Al0.375Ga0.625N", "second": "Al0.5625Ga0.4375N"}, "junction": "Al₀.₃₇₅Ga₀.₆₂₅N/Al₀.₅₆₂₅Ga₀.₄₃₇₅N on AlN(0001)", "substrate": "AlN", "face": "0001", "method": "VASP. Each layer is strained to the substrate's lattice and relaxed in r²SCAN+rVV10. Its band edges are HSE06's, plus the shift that spin–orbit coupling gives the valence edge in r²SCAN. A superlattice of the two, relaxed in r²SCAN, lines them up. An alloy's conduction edge is the centre of its lowest unfolded valley.", "check_against_measurements": {"summary": "Against ten measured wurtzite junctions, all with GaN or ZnO as one side, changes in the barrier for holes were worse than predicting none. That comes from ScAlN on GaN, which missed a second-hand value (Jin et al., 2020, as quoted by Lonergan et al., 2026) by 0.79 eV. Our DFT code gives the same barrier within 0.01, and the cause is unchecked. Scandium was left out of these rules after that was seen. The other nine missed by 0.07 on average, where their measured barriers average only 0.11 and none is over 0.25, so they miss the bar too. Of four barriers for electrons, two came out at about half the measured value, and one at over twice it. Larger barriers are unchecked, and the gaps weren't scored.", "properties": {"barrier for electrons": {"bar": "missed, with only four measured junctions against the six needed, which were 0.18 eV off on barriers that average 0.33", "least_change_taken_as_resolved": "0.35 eV"}, "barrier for holes": {"bar": "missed, with an error in a change of 0.25 eV, or 0.09 without one junction with scandium, where predicting no change has 0.17 and the bar is half of that", "least_change_taken_as_resolved": "0.35 eV"}}, "failed": {"barrier for holes, counting one junction with scandium, which was then left out of the family": "an error in a change of 0.25 eV, against a bar of 0.09 and 0.17 for predicting no change"}}, "limits": "The atoms are at rest and the interfaces abrupt. Each layer is taken as coherent and uniform, whether or not it could be grown so. This method's gaps are mostly too small, by up to about 0.3 eV in cubic III–V compounds, 0.5 in cubic II–VI ones and 0.9 in ZnO, so it can close a narrow gap that is really open. On this polar face the layers' polarisation gives them fields. The barriers are the steps at the interfaces, without those. An alloy's small cell can split its top valence bands without any strain, which lifts its valence edge. The small cell also mixes the valleys, so the conduction edge can lie 0.3 eV above the cell's lowest level, and is then uncertain by about 0.1. The line-up is the mean over two cuts of the alloy's cell, of which the first is shown.", "definition": "A barrier is the step in energy that a carrier meets in passing from the first layer into the second, as the mean of the superlattice's two interfaces. For electrons it is the second layer's conduction edge less the first's, and for holes the first layer's valence edge less the second's.", "barriers_eV": {"HSE06": {"electrons": 0.237, "holes": 0.167}, "HSE06 with spin–orbit coupling": {"electrons": 0.237, "holes": 0.169}}, "alignment_as_calculated": "of type I, with both carriers in the first layer, though its smaller barrier is near enough to zero for the method's error to change the type", "fields_along_0001_in_the_superlattices_layers_MV_per_cm": [-1.1, 1.1], "first_layer": {"material": "Al0.375Ga0.625N", "cell": "one special quasirandom structure of 32 atoms", "unstrained_a_by_Vegards_law_A": 3.152, "mean_strain_in_plane_percent": -1.59, "strain_along_growth_axis_percent": 0.94, "mean_tensile_stress_in_plane_GPa": -7.6, "mean_bond_lengths_A": {"Al–N": 1.88, "Ga–N": 1.929}, "band_gap_eV": {"HSE06": 4.134, "HSE06 with spin–orbit coupling": 4.133}, "HSE06_valleys_above_conduction_edge_eV": {"Γ": [0.0], "U": [1.5, 1.5, 1.51], "K": [1.95], "M": [2.58, 2.58, 2.59]}, "r2SCAN_splitting_of_top_two_valence_bands_by_strain_and_the_cells_low_symmetry_eV": 0.017, "structure_before_relaxing": {"cell_A": [[6.204, 0.0, 0.0], [-3.102, 5.373, 0.0], [0.0, 0.0, 10.302]], "symbols": ["Al", "N", "Ga", "N", "Ga", "N", "Al", "N", "Ga", "N", "Al", "N", "Ga", "N", "Ga", "N", "Ga", "N", "Ga", "N", "Ga", "N", "Al", "N", "Ga", "N", "Ga", "N", "Al", "N", "Al", "N"], "positions_A": [[-0.0, 1.791, 1.288], [-0.0, 1.791, 3.219], [1.551, 0.895, 3.863], [1.551, 0.895, 0.644], [-0.0, 1.791, 6.439], [-0.0, 1.791, 8.371], [1.551, 0.895, 9.015], [1.551, 0.895, 5.795], [-1.551, 4.477, 1.288], [-1.551, 4.477, 3.219], [-0.0, 3.582, 3.863], [-0.0, 3.582, 0.644], [-1.551, 4.477, 6.439], [-1.551, 4.477, 8.371], [-0.0, 3.582, 9.015], [-0.0, 3.582, 5.795], [3.102, 1.791, 1.288], [3.102, 1.791, 3.219], [4.653, 0.895, 3.863], [4.653, 0.895, 0.644], [3.102, 1.791, 6.439], [3.102, 1.791, 8.371], [4.653, 0.895, 9.015], [4.653, 0.895, 5.795], [1.551, 4.477, 1.288], [1.551, 4.477, 3.219], [3.102, 3.582, 3.863], [3.102, 3.582, 0.644], [1.551, 4.477, 6.439], [1.551, 4.477, 8.371], [3.102, 3.582, 9.015], [3.102, 3.582, 5.795]]}, "structure_after_relaxing": {"cell_A": [[6.204, 0.0, 0.0], [-3.102, 5.373, 0.0], [0.0, 0.0, 10.3]], "symbols": ["Al", "N", "Ga", "N", "Ga", "N", "Al", "N", "Ga", "N", "Al", "N", "Ga", "N", "Ga", "N", "Ga", "N", "Ga", "N", "Ga", "N", "Al", "N", "Ga", "N", "Ga", "N", "Al", "N", "Al", "N"], "positions_A": [[-0.002, 1.787, 1.276], [-0.003, 1.83, 3.174], [1.545, 0.9, 3.856], [1.513, 0.913, 0.612], [-0.001, 1.796, 6.455], [0.001, 1.753, 8.398], [1.548, 0.896, 9.023], [1.553, 0.899, 5.792], [-1.556, 4.478, 1.284], [-1.52, 4.456, 3.233], [0.002, 3.575, 3.859], [0.002, 3.544, 0.656], [-1.544, 4.475, 6.453], [-1.58, 4.498, 8.402], [0.006, 3.583, 9.019], [0.035, 3.598, 5.761], [3.104, 1.792, 1.258], [3.105, 1.794, 3.199], [4.658, 0.897, 3.867], [4.69, 0.911, 0.602], [3.104, 1.788, 6.479], [3.101, 1.787, 8.437], [4.657, 0.889, 9.01], [4.652, 0.859, 5.815], [1.554, 4.48, 1.285], [1.519, 4.459, 3.228], [3.099, 3.582, 3.881], [3.099, 3.588, 0.578], [1.545, 4.476, 6.447], [1.58, 4.498, 8.344], [3.096, 3.587, 8.996], [3.069, 3.597, 5.827]]}}, "second_layer": {"material": "Al0.5625Ga0.4375N", "cell": "one special quasirandom structure of 32 atoms", "unstrained_a_by_Vegards_law_A": 3.137, "mean_strain_in_plane_percent": -1.12, "strain_along_growth_axis_percent": 0.74, "mean_tensile_stress_in_plane_GPa": -5.2, "mean_bond_lengths_A": {"Al–N": 1.882, "Ga–N": 1.933}, "band_gap_eV": {"HSE06": 4.539, "HSE06 with spin–orbit coupling": 4.539}, "HSE06_valleys_above_conduction_edge_eV": {"Γ": [0.0], "U": [1.28, 1.28, 1.27], "K": [1.61], "M": [2.23, 2.23, 2.22]}, "r2SCAN_splitting_of_top_two_valence_bands_by_strain_and_the_cells_low_symmetry_eV": 0.022, "structure_before_relaxing": {"cell_A": [[6.204, 0.0, 0.0], [-3.102, 5.373, 0.0], [0.0, 0.0, 10.192]], "symbols": ["Al", "N", "Al", "N", "Ga", "N", "Al", "N", "Ga", "N", "Al", "N", "Al", "N", "Ga", "N", "Al", "N", "Ga", "N", "Al", "N", "Ga", "N", "Ga", "N", "Al", "N", "Al", "N", "Ga", "N"], "positions_A": [[-0.0, 1.791, 1.274], [-0.0, 1.791, 3.185], [1.551, 0.895, 3.822], [1.551, 0.895, 0.637], [-0.0, 1.791, 6.37], [-0.0, 1.791, 8.281], [1.551, 0.895, 8.918], [1.551, 0.895, 5.733], [-1.551, 4.477, 1.274], [-1.551, 4.477, 3.185], [-0.0, 3.582, 3.822], [-0.0, 3.582, 0.637], [-1.551, 4.477, 6.37], [-1.551, 4.477, 8.281], [-0.0, 3.582, 8.918], [-0.0, 3.582, 5.733], [3.102, 1.791, 1.274], [3.102, 1.791, 3.185], [4.653, 0.895, 3.822], [4.653, 0.895, 0.637], [3.102, 1.791, 6.37], [3.102, 1.791, 8.281], [4.653, 0.895, 8.918], [4.653, 0.895, 5.733], [1.551, 4.477, 1.274], [1.551, 4.477, 3.185], [3.102, 3.582, 3.822], [3.102, 3.582, 0.637], [1.551, 4.477, 6.37], [1.551, 4.477, 8.281], [3.102, 3.582, 8.918], [3.102, 3.582, 5.733]]}, "structure_after_relaxing": {"cell_A": [[6.204, 0.0, 0.0], [-3.102, 5.373, 0.0], [0.0, 0.0, 10.199]], "symbols": ["Al", "N", "Al", "N", "Ga", "N", "Al", "N", "Ga", "N", "Al", "N", "Al", "N", "Ga", "N", "Al", "N", "Ga", "N", "Al", "N", "Ga", "N", "Ga", "N", "Al", "N", "Al", "N", "Ga", "N"], "positions_A": [[0.009, 1.787, 1.278], [0.037, 1.81, 3.177], [1.554, 0.9, 3.82], [1.554, 0.93, 0.623], [0.01, 1.79, 6.368], [0.034, 1.77, 8.307], [1.557, 0.893, 8.92], [1.587, 0.879, 5.705], [-1.553, 4.483, 1.301], [-1.553, 4.477, 3.256], [-0.002, 3.576, 3.831], [-0.002, 3.547, 0.659], [-1.551, 4.482, 6.342], [-1.552, 4.522, 8.24], [-0.004, 3.59, 8.915], [-0.002, 3.615, 5.72], [3.093, 1.789, 1.28], [3.064, 1.814, 3.172], [4.651, 0.905, 3.825], [4.651, 0.932, 0.688], [3.094, 1.792, 6.359], [3.064, 1.77, 8.247], [4.644, 0.895, 8.926], [4.62, 0.882, 5.769], [1.553, 4.473, 1.301], [1.554, 4.436, 3.245], [3.105, 3.573, 3.841], [3.105, 3.544, 0.649], [1.552, 4.471, 6.342], [1.55, 4.479, 8.228], [3.104, 3.581, 8.904], [3.105, 3.577, 5.741]]}}, "superlattice_before_relaxing": {"cell_A": [[6.204, 0.0, 0.0], [-3.102, 5.373, 0.0], [0.0, 0.0, 30.749]], "symbols": ["Al", "N", "Ga", "N", "Ga", "N", "Al", "N", "Ga", "N", "Al", "N", "Ga", "N", "Ga", "N", "Ga", "N", "Ga", "N", "Ga", "N", "Al", "N", "Ga", "N", "Ga", "N", "Al", "N", "Al", "N", "Al", "N", "Ga", "N", "Ga", "N", "Al", "N", "Ga", "N", "Ga", "N", "Ga", "N", "Ga", "N", "Al", "N", "Al", "N", "Ga", "N", "Al", "N", "Ga", "N", "Al", "N", "Al", "N", "Ga", "N", "Al", "N", "Ga", "N", "Al", "N", "Ga", "N", "Ga", "N", "Al", "N", "Al", "N", "Ga", "N", "Al", "N", "Al", "N", "Ga", "N", "Al", "N", "Al", "N", "Ga", "N", "Ga", "N", "Al", "N"], "positions_A": [[-0.002, 1.787, 1.276], [-0.003, 1.83, 3.174], [1.545, 0.9, 3.856], [1.513, 0.913, 0.612], [-0.001, 1.796, 6.455], [0.001, 1.753, 8.398], [1.548, 0.896, 9.023], [1.553, 0.899, 5.792], [-1.556, 4.478, 1.284], [-1.52, 4.456, 3.233], [0.002, 3.575, 3.859], [0.002, 3.544, 0.656], [-1.544, 4.475, 6.453], [-1.58, 4.498, 8.402], [0.006, 3.583, 9.019], [0.035, 3.598, 5.761], [3.104, 1.792, 1.258], [3.105, 1.794, 3.199], [4.658, 0.897, 3.867], [4.69, 0.911, 0.602], [3.104, 1.788, 6.479], [3.101, 1.787, 8.437], [4.657, 0.889, 9.01], [4.652, 0.859, 5.815], [1.554, 4.48, 1.285], [1.519, 4.459, 3.228], [3.099, 3.582, 3.881], [3.099, 3.588, 0.578], [1.545, 4.476, 6.447], [1.58, 4.498, 8.344], [3.096, 3.587, 8.996], [3.069, 3.597, 5.827], [-0.002, 1.787, 11.576], [-0.003, 1.83, 13.474], [1.545, 0.9, 14.156], [1.513, 0.913, 10.913], [-1.556, 4.478, 11.584], [-1.52, 4.456, 13.534], [0.002, 3.575, 14.159], [0.002, 3.544, 10.956], [3.104, 1.792, 11.558], [3.105, 1.794, 13.499], [4.658, 0.897, 14.168], [4.69, 0.911, 10.902], [1.554, 4.48, 11.586], [1.519, 4.459, 13.528], [3.099, 3.582, 14.182], [3.099, 3.588, 10.879], [0.009, 1.787, 16.728], [0.037, 1.81, 18.628], [1.554, 0.9, 19.27], [1.554, 0.93, 16.074], [0.01, 1.79, 21.819], [0.034, 1.77, 23.758], [1.557, 0.893, 24.371], [1.587, 0.879, 21.156], [-1.553, 4.483, 16.751], [-1.553, 4.477, 18.707], [-0.002, 3.576, 19.281], [-0.002, 3.547, 16.11], [-1.551, 4.482, 21.792], [-1.552, 4.522, 23.691], [-0.004, 3.59, 24.366], [-0.002, 3.615, 21.171], [3.093, 1.789, 16.73], [3.064, 1.814, 18.623], [4.651, 0.905, 19.275], [4.651, 0.932, 16.138], [3.094, 1.792, 21.809], [3.064, 1.77, 23.698], [4.644, 0.895, 24.376], [4.62, 0.882, 21.22], [1.553, 4.473, 16.752], [1.554, 4.436, 18.695], [3.105, 3.573, 19.292], [3.105, 3.544, 16.1], [1.552, 4.471, 21.793], [1.55, 4.479, 23.679], [3.104, 3.581, 24.354], [3.105, 3.577, 21.192], [0.009, 1.787, 26.927], [0.037, 1.81, 28.826], [1.554, 0.9, 29.469], [1.554, 0.93, 26.272], [-1.553, 4.483, 26.95], [-1.553, 4.477, 28.905], [-0.002, 3.576, 29.48], [-0.002, 3.547, 26.309], [3.093, 1.789, 26.929], [3.064, 1.814, 28.821], [4.651, 0.905, 29.474], [4.651, 0.932, 26.337], [1.553, 4.473, 26.951], [1.554, 4.436, 28.894], [3.105, 3.573, 29.49], [3.105, 3.544, 26.298]]}, "superlattice_after_relaxing": {"cell_A": [[6.204, 0.0, 0.0], [-3.102, 5.373, 0.0], [0.0, 0.0, 30.749]], "symbols": ["Al", "N", "Ga", "N", "Ga", "N", "Al", "N", "Ga", "N", "Al", "N", "Ga", "N", "Ga", "N", "Ga", "N", "Ga", "N", "Ga", "N", "Al", "N", "Ga", "N", "Ga", "N", "Al", "N", "Al", "N", "Al", "N", "Ga", "N", "Ga", "N", "Al", "N", "Ga", "N", "Ga", "N", "Ga", "N", "Ga", "N", "Al", "N", "Al", "N", "Ga", "N", "Al", "N", "Ga", "N", "Al", "N", "Al", "N", "Ga", "N", "Al", "N", "Ga", "N", "Al", "N", "Ga", "N", "Ga", "N", "Al", "N", "Al", "N", "Ga", "N", "Al", "N", "Al", "N", "Ga", "N", "Al", "N", "Al", "N", "Ga", "N", "Ga", "N", "Al", "N"], "positions_A": [[0.005, 1.796, 1.285], [0.001, 1.833, 3.182], [1.545, 0.897, 3.862], [1.513, 0.915, 0.614], [0.0, 1.796, 6.459], [0.002, 1.755, 8.403], [1.549, 0.898, 9.024], [1.553, 0.897, 5.8], [-1.547, 4.473, 1.276], [-1.516, 4.454, 3.233], [0.004, 3.576, 3.867], [-0.002, 3.535, 0.606], [-1.543, 4.474, 6.46], [-1.579, 4.499, 8.41], [0.008, 3.584, 9.025], [0.036, 3.599, 5.769], [3.097, 1.791, 1.281], [3.103, 1.793, 3.217], [4.661, 0.895, 3.868], [4.689, 0.915, 0.666], [3.105, 1.788, 6.479], [3.103, 1.789, 8.44], [4.657, 0.89, 9.012], [4.654, 0.858, 5.819], [1.547, 4.466, 1.28], [1.518, 4.454, 3.229], [3.1, 3.584, 3.885], [3.103, 3.579, 0.595], [1.547, 4.476, 6.452], [1.582, 4.499, 8.35], [3.096, 3.587, 9.001], [3.07, 3.599, 5.833], [-0.001, 1.786, 11.576], [-0.002, 1.826, 13.472], [1.544, 0.903, 14.174], [1.514, 0.916, 10.912], [-1.555, 4.483, 11.585], [-1.519, 4.463, 13.535], [-0.002, 3.572, 14.151], [0.003, 3.546, 10.964], [3.104, 1.791, 11.561], [3.103, 1.789, 13.501], [4.66, 0.904, 14.181], [4.691, 0.912, 10.905], [1.555, 4.485, 11.593], [1.519, 4.464, 13.543], [3.104, 3.581, 14.174], [3.099, 3.589, 10.886], [0.003, 1.797, 16.738], [0.034, 1.816, 18.631], [1.552, 0.9, 19.265], [1.549, 0.933, 16.128], [0.008, 1.79, 21.817], [0.033, 1.77, 23.753], [1.557, 0.893, 24.362], [1.584, 0.879, 21.149], [-1.544, 4.471, 16.746], [-1.551, 4.474, 18.701], [-0.003, 3.578, 19.287], [-0.003, 3.536, 16.044], [-1.553, 4.483, 21.788], [-1.554, 4.522, 23.683], [-0.005, 3.591, 24.358], [-0.002, 3.617, 21.171], [3.098, 1.79, 16.743], [3.066, 1.814, 18.628], [4.65, 0.903, 19.275], [4.654, 0.935, 16.14], [3.092, 1.793, 21.801], [3.063, 1.771, 23.688], [4.643, 0.896, 24.372], [4.619, 0.881, 21.216], [1.542, 4.467, 16.738], [1.548, 4.435, 18.684], [3.103, 3.575, 19.286], [3.104, 3.541, 16.111], [1.551, 4.472, 21.792], [1.55, 4.48, 23.674], [3.104, 3.581, 24.349], [3.102, 3.579, 21.185], [0.01, 1.787, 26.913], [0.04, 1.809, 28.804], [1.547, 0.902, 29.469], [1.555, 0.931, 26.261], [-1.551, 4.486, 26.944], [-1.549, 4.48, 28.899], [-0.001, 3.569, 29.469], [-0.003, 3.548, 26.298], [3.092, 1.786, 26.926], [3.064, 1.807, 28.82], [4.659, 0.905, 29.469], [4.65, 0.933, 26.329], [1.551, 4.475, 26.944], [1.55, 4.438, 28.884], [3.104, 3.574, 29.466], [3.105, 3.543, 26.295]]}, "run_times": ["r²SCAN+rVV10 relaxation of a strained layer in VASP, 2 runs (32 atoms): 714 to 836 s each on 16 vCPUs (AMD EPYC).", "r²SCAN and HSE06 levels of a strained layer in VASP, 2 runs (32 atoms): 1,508 to 1,577 s each on 16 vCPUs (AMD EPYC, Intel Xeon).", "r²SCAN levels of a strained layer, without and with spin–orbit coupling, in VASP, 2 runs (32 atoms): 513 to 665 s each on 16 vCPUs (AMD EPYC, Intel Xeon).", "r²SCAN relaxation of the superlattice in VASP, 2 runs (96 atoms): 999 to 1,283 s each on 60 vCPUs (Intel Xeon)."]}